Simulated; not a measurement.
{"formula": "SrCoZn2Ga", "space_group": "P4/mmm", "property": "surface energy and work function", "of": {"face": "(0 0 1)", "termination": "half a plane of SrGa, with CoZn2 at 2.27 Å beneath it as cut"}, "method": {"name": "r²SCAN on a slab", "program": "dft", "known_error": "In our r²SCAN tests on four faces of Fe and Ni, work functions were 0.25 to 1.0 eV too low, and Fe's mean surface energy matched measurement; other magnets' are untested."}, "notes": ["The slab was started in the crystal's magnetic order, and no other was tried at the face.", "The surface stress is rough: in our test on one face of a metal, it went from 0.8 to 1.9 N/m with the mesh and the thickness.", "The moments are sizes, for each element's outermost atoms, however deep those lie. Each is within a sphere whose radius is about 0.4 of its atom's shortest bond, so a change in that bond at the face changes the value by that alone.", "The cut leaves half of one plane on each side, and a face that ends in a whole plane can have very different values.", "The cut breaks 18.3 Sr–Zn (3.26 Å), 9.2 Sr–Ga (3.30 Å) and 4.6 Co–Ga (2.27 Å) bonds per nm², for the two new faces together.", "The slab is bare and stoichiometric. A learned potential (PET-OMat) chose its cut and starting positions, from which r²SCAN relaxed it, with its middle held. A reconstruction may have been missed, and no other thickness was tried.", "The remaining notes are on the crystal's structure and ground state.", "r²SCAN puts the magnetic metals Cr, Fe and Co too low in energy beside many of their compounds, so one that has been made can seem unstable, most of all where that element is among its competing phases.", "r²SCAN can give a metal moments that are too large, or that the real one lacks, and can choose the wrong order."], "structure": {"cell": {"a": 4.67, "c": 4.536}, "sites": [["Sr", "1a", 0, 0, 0], ["Co", "1d", 0.5, 0.5, 0.5], ["Zn", "2e", 0, 0.5, 0.5], ["Ga", "1c", 0.5, 0.5, 0]], "relaxed_in": "r²SCAN", "starting_structure": "a calculated one from the Alexandria database", "slab": {"atoms": 30, "thickness_A": 13.6, "surface_cell": {"a": 6.6, "b": 6.6, "gamma": 90.0}}}, "values": {"surface_energy_J_per_m2": 1.21, "work_function_eV": 3.24, "tensile_surface_stress_averaged_over_directions_N_per_m": 1.6, "outer_atoms_move_out_from_slab_middle_A": {"Sr": -0.24, "Ga": -0.02}, "moment_within_spheres_of_topmost_atoms_μB": {"Co": 1.19}, "their_moment_within_spheres_in_the_crystal_μB": {"Co": 0.86}}, "ground_state": {"method": "r²SCAN", "program": "dft", "energy_above_hull_meV_per_atom": 102, "magnetic_order": "antiferromagnetic"}, "notes_on_the_results": {"notes": ["Another cut of this face gives 1.16 J/m², as the mean of its two sides."]}, "run_times": {"this_property": ["The learned potential PET-OMat, first guess at the structure, which DFT may not use (10 atoms): 10 s on 4 vCPUs (AMD EPYC).", "The learned potential PET-OMat, screening and relaxations of candidate slabs, 3 runs (at most 96 atoms): from 84 s (1 face) to 6.3 min (12 faces) on 16 vCPUs (AMD EPYC), summing to 9.3 min.", "r²SCAN relaxation in a fixed cell, 6 runs (spin-polarised, cell with vacuum): from 34 s to 3.3 min (both of those: 30 atoms, 36 k-points, 4 steps) on 16 vCPUs, summing to 11 min.", "r²SCAN single point, 9 runs (spin-polarised): from 50 s (10 atoms, 1,215 k-points) to 5.2 min (30 atoms, 81 k-points, cell with vacuum) on 16 vCPUs, summing to 20 min.", "Together these used 11 vCPU-hours.", "These runs were for 6 cuts of its faces together."]}}